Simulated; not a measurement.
{"formula": "Mg2InAl", "space_group": "I4/mmm", "property": "orbital make-up of the electronic states", "method": {"name": "r²SCAN, with Löwdin's projections of the states", "program": "our DFT code", "known_error": "In our tests on 61 crystals, our DFT code and VASP agreed within 0.05 eV on a centre and 1 point on a share nine times in ten, but another choice of orbitals often changes a share by 10 to 60% of itself, and typically moves a centre by 0.1 eV, or by 0.3 for an early metal's d and 0.7 for a metal's p."}, "notes": ["Our DFT code projects the states on free atoms' orbitals, made orthogonal by Löwdin's method, and our own script averages over energy, so counts and shares are approximate.", "A shell's centre is the mean energy of the middle 80% of its filled states, over all its element's atoms, and its marks are the means around their 10% and 90% points. Its count includes its share of the bonds, so a formally empty shell has one too.", "Energies are from the Fermi level, and states are counted down to −17 eV. A shell may have gaps between its marks, so its centre is a mean and needn't be a level. Weight in a distant band can pull a mark far out, and the centre too.", "Densities of states are of both spins, and are converged to about 5%, except beside narrow peaks and in dips. Those at the Fermi level are averaged over about 0.1 eV, so beside a steep edge they take in its tail.", "The rest of the states lies in shells that aren't named, such as most elements' outer s, or in no orbital, as between the atoms. Most metals' empty p shells aren't projected on, so their neighbours' counts and shares take in part of that weight.", "These states are calculated without spin–orbit coupling, which would split In 5p."], "structure": {"cell": {"a": 4.376, "c": 8.654}, "sites": [["Mg", "4d", 0, 0.5, 0.25], ["In", "2a", 0, 0, 0], ["Al", "2b", 0, 0, 0.5]], "relaxed_in": "r²SCAN", "starting_structure": "a calculated one from the Alexandria database"}, "values": {"filled_shells": {"In 5s": {"electrons_per_atom": 1.4, "centre_eV": -5.72, "lower_mark_eV": -8.5, "upper_mark_eV": -1.6}, "In 5p": {"electrons_per_atom": 2.9, "centre_eV": -3.16, "lower_mark_eV": -6.6, "upper_mark_eV": -0.7}, "Al 3p": {"electrons_per_atom": 2.7, "centre_eV": -3.0, "lower_mark_eV": -7.0, "upper_mark_eV": -0.6}}, "states_at_the_fermi_level_per_eV_per_atom": 0.36, "mean_states_per_eV_per_atom_in_ranges_from_the_fermi_level": {"−1.5 to 0 eV": 0.36, "−0.3 to 0 eV": 0.36, "0 to 0.3 eV": 0.37, "0 to 1.5 eV": 0.38}, "shares_at_the_fermi_level_percent": {"Al 3p": 31, "In 5p": 28, "In 5s": 6, "the rest": 35}, "states_at_the_fermi_level_per_eV_per_atom_of_its_element": {"In 5s": 0.087, "In 5p": 0.41, "Al 3p": 0.45}}, "ground_state": {"method": "r²SCAN", "program": "our DFT code", "energy_above_hull_meV_per_atom": 52, "magnetic_order": "none"}, "notes_on_the_results": {"notes": ["Within 1.5 eV of the Fermi level the density of states, per eV and atom and averaged over about 0.1 eV, is highest (0.45) at +1.30 eV. Within 1.5 eV of the Fermi level it is lowest (0.34) at +0.60 eV."]}, "run_times": {"this_property": ["Our DFT code, r²SCAN single point with density of states (4 atoms, 9×9×9 k-mesh, 17×17×17 k-mesh for the density of states): 23 s on 4 vCPUs (Intel Xeon)."]}}